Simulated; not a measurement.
{"material": "amorphous SiO₂/largely crystalline HfO₂ with an oxide layer of Rb", "family": "dipole layers between amorphous silica and largely crystalline hafnia", "design": {"dopant": "Rb", "codopant": null, "share": 50}, "added_cations_1e14_per_cm2": {"Rb": 7.26}, "method": "Learned potentials made this structure. NEP89 quenched the two films, and PET-MAD relaxed them, and then, with every mass set to 25 u, melted the middle of the stack at 5000 K, held it at 3200 K for 4.5 ps, cooled it to 1400 K in 9 ps and then to 100 K, and relaxed it. r²SCAN at 500 eV (PAW, Γ point, dipole correction) then relaxed it for up to 12 steps, towards 0.12 eV/Å. Atoms tagged 0 stayed where the potentials put them, and those tagged 2 moved as one body. The undoped stacks' and crystalline oxides' values were calculated beforehand in the DFT code, with the same PAW files. A threshold shift is the vacuum step of a blank, which is the same stack with a layer of HfO₂, less this stack's.", "check_against_measurements": "This method missed its check: for six elements, differences between mean shifts were 0.32 V off, where 0.25 was allowed and predicting no change gives 0.44. That supports a large change's direction, and not its size. The other quantities are unchecked. No measured shift was compared for Rb.", "limits": "There is no silicon channel, gate metal or fixed charge, and the layer was put at the interface by hand. The potentials have no explicit long-range electrostatics. PET-MAD's energies favour large dipoles more than r²SCAN's do, so it probably exaggerates differences between layers. The slab's free faces can set its gap. The melt's height is fixed by an assumed volume for each oxide, which the added thickness mostly repeats.", "note": "This is one small glass. Its step scatters from glass to glass by 0.6 to 1.2 V, depending on the layer, so only the mean of many is a prediction. A state's shares are as the DFT code divides it among the atoms, and another division would give other shares.", "zero_of_the_shifts": "The blank only adds HfO₂ to HfO₂, which should shift nothing, yet its vacuum step lies 0.26 ± 0.05 V from that of the stack with no layer, for an unknown cause. So the zero of these shifts is unsure by about that much, and those from the blank were mostly more negative than the measured ones.", "threshold_shift_of_all_cells_V": {"mean": -2.166, "standard_error": 0.126, "cells": 112, "mean_from_the_stack_with_no_layer": -1.906}, "r2SCAN": {"vacuum_step_hafnia_less_silica_eV": 2.025, "slab_gap_eV": 1.81, "highest_filled_state_shares": {"Si": 0.0, "O": 0.93, "Hf": 0.06, "Rb": 0.02}, "lowest_empty_state_shares": {"Si": 0.25, "O": 0.68, "Hf": 0.0, "Rb": 0.07}, "threshold_shift_V": -4.046, "largest_force_left_eV_per_angstrom": 0.087, "dopants": {"Rb": {"effective_coordination_number": 4.0, "oxygen_bond_angstrom": 2.815, "share_of_its_oxygens_on_Si": 0.2, "share_of_its_oxygens_on_Hf": 0.8}}, "Si_O_Si_bridges": 47, "oxygens_on_one_Si": 2, "O_O_bonds": 0}, "structure_from_the_learned_potentials": {"cell_angstrom": [10.5, 10.5, 29.0], "elements": "Si O O Si O O Si O O O O O O O O O O O Si Si O Si O O O O Si Si O O Si O O Si Si O Si O Si Si O O O O Si Si O O O O O O O Si Si O O O Si Si Si O O Si O O O Si O O O Si O Hf Hf O Hf O O O Hf O O Hf O O O O O O Hf Hf Hf O O O O Hf O Hf Hf O O Hf Hf O O Hf O Hf Hf O Hf O Hf O Hf O O O O O Hf O O Hf O O O Hf O O O O O O O O O O O Hf O Hf Rb O Rb O Rb Rb Rb O O Rb Rb Rb", "tags": "110110010111001001101111011001000100010100000111100100100011011010001010111222122112212221121211222211121221122221121111221122121121211221221112111111111111", "positions_angstrom": [[5.607, 9.728, 11.32], [3.686, 6.751, 9.588], [6.627, 9.704, 5.238], [0.382, 0.704, 11.152], [8.378, 6.337, 11.739], [6.718, 4.893, 7.432], [4.509, 2.993, 8.145], [5.867, 2.961, 9.046], [7.6, 8.615, 7.53], [1.863, 0.506, 11.904], [5.658, 5.941, 11.333], [8.711, 9.548, 9.54], [5.556, 5.339, 5.095], [1.045, 4.351, 5.756], [6.114, 9.761, 9.74], [8.348, 3.036, 8.096], [1.243, 9.675, 5.369], [7.566, 4.735, 9.974], [1.678, 5.232, 11.948], [0.204, 8.68, 6.146], [4.741, 8.34, 11.56], [8.556, 9.925, 12.824], [4.63, 0.541, 11.718], [10.232, 7.598, 10.107], [4.457, 6.346, 7.215], [9.544, 0.538, 12.039], [4.27, 6.828, 11.1], [7.862, 9.688, 6.315], [9.864, 2.401, 6.059], [1.447, 4.559, 10.43], [4.021, 10.445, 8.255], [7.293, 3.114, 5.647], [2.915, 6.08, 5.122], [1.393, 3.07, 9.74], [3.371, 5.82, 8.277], [4.822, 3.277, 6.566], [7.117, 3.914, 8.676], [0.603, 10.131, 9.977], [1.555, 5.878, 6.011], [7.156, 6.116, 10.695], [3.652, 4.265, 8.695], [3.831, 10.454, 5.135], [1.917, 5.953, 7.593], [3.85, 1.557, 8.344], [6.113, 4.17, 6.094], [3.172, 0.747, 10.917], [7.095, 7.369, 9.7], [0.46, 6.327, 12.239], [7.007, 9.755, 12.163], [1.891, 1.73, 5.988], [5.171, 9.845, 7.273], [2.75, 2.249, 10.342], [8.015, 0.734, 6.804], [0.844, 2.901, 6.492], [9.765, 7.229, 11.633], [9.223, 9.119, 5.637], [2.683, 10.059, 7.419], [0.941, 3.118, 8.106], [10.224, 9.002, 9.26], [7.324, 8.85, 9.1], [2.395, 0.167, 5.933], [3.109, 6.116, 11.995], [8.431, 10.361, 14.318], [8.362, 2.306, 6.625], [3.498, 10.103, 9.776], [4.749, 7.971, 5.216], [0.517, 7.113, 5.754], [4.431, 6.442, 5.6], [9.424, 8.536, 12.524], [0.293, 8.938, 7.753], [0.231, 2.206, 10.525], [5.069, 9.499, 5.674], [2.604, 2.285, 18.054], [6.319, 1.964, 19.788], [9.023, 0.455, 18.85], [3.797, 9.109, 22.085], [4.914, 7.361, 22.374], [6.279, 0.358, 23.847], [2.428, 7.318, 20.145], [3.795, 5.614, 22.086], [4.912, 0.36, 22.372], [0.044, 5.537, 18.183], [5.222, 5.839, 18.18], [7.578, 9.103, 23.475], [3.797, 2.112, 22.084], [10.416, 7.278, 20.218], [9.047, 5.607, 22.086], [6.323, 2.104, 21.888], [8.722, 0.354, 23.897], [10.447, 1.905, 18.191], [9.198, 7.139, 18.395], [2.329, 9.108, 23.479], [1.355, 5.514, 19.774], [3.473, 3.862, 23.898], [2.362, 8.771, 18.032], [5.492, 3.878, 20.086], [8.722, 3.852, 23.896], [4.912, 3.862, 22.372], [8.726, 7.356, 23.903], [7.574, 2.103, 23.473], [3.677, 0.334, 18.015], [10.074, 9.14, 18.41], [4.222, 3.895, 16.215], [2.326, 2.11, 23.474], [3.74, 7.373, 18.653], [1.03, 3.86, 23.848], [9.048, 9.103, 22.085], [1.182, 9.047, 19.724], [9.234, 3.729, 16.192], [10.166, 7.355, 22.377], [10.162, 3.855, 22.373], [1.077, 9.099, 21.895], [7.577, 5.604, 23.475], [2.333, 0.292, 19.647], [6.412, 9.272, 19.647], [3.478, 7.362, 23.905], [1.375, 2.133, 19.713], [8.895, 7.263, 16.519], [3.364, 0.299, 16.166], [5.104, 0.342, 20.241], [6.325, 9.102, 21.891], [6.285, 7.356, 23.848], [3.939, 3.864, 18.104], [5.117, 1.948, 18.18], [6.28, 3.858, 23.846], [2.326, 5.61, 23.478], [10.433, 0.352, 20.321], [1.073, 2.104, 21.89], [7.555, 7.562, 19.528], [9.386, 3.747, 18.116], [6.324, 5.605, 21.89], [4.947, 9.072, 18.197], [1.074, 5.604, 21.892], [2.524, 3.859, 19.981], [10.431, 3.799, 20.16], [3.472, 0.361, 23.897], [9.046, 2.103, 22.082], [7.472, 9.987, 17.99], [1.035, 7.355, 23.853], [1.031, 0.36, 23.848], [7.922, 2.331, 18.602], [6.422, 5.787, 19.747], [5.125, 7.413, 20.257], [10.162, 0.354, 22.373], [6.643, 8.732, 15.807], [1.662, 4.171, 13.113], [6.784, 1.654, 16.064], [8.001, 5.192, 18.669], [9.455, 3.289, 13.244], [4.291, 3.481, 13.483], [1.707, 2.329, 15.614], [7.669, 0.366, 20.317], [2.697, 5.658, 18.12], [0.823, 5.82, 15.637], [6.89, 5.307, 16.043], [0.526, 9.434, 15.857]]}, "structure_after_r2SCAN": {"cell_angstrom": [10.5, 10.5, 29.0], "elements": "Si O O Si O O Si O O O O O O O O O O O Si Si O Si O O O O Si Si O O Si O O Si Si O Si O Si Si O O O O Si Si O O O O O O O Si Si O O O Si Si Si O O Si O O O Si O O O Si O Hf Hf O Hf O O O Hf O O Hf O O O O O O Hf Hf Hf O O O O Hf O Hf Hf O O Hf Hf O O Hf O Hf Hf O Hf O Hf O Hf O O O O O Hf O O Hf O O O Hf O O O O O O O O O O O Hf O Hf Rb O Rb O Rb Rb Rb O O Rb Rb Rb", "tags": "110110010111001001101111011001000100010100000111100100100011011010001010111222122112212221121211222211121221122221121111221122121121211221221112111111111111", "positions_angstrom": [[5.622, 9.711, 11.312], [3.698, 6.754, 9.568], [6.627, 9.704, 5.238], [0.389, 0.702, 11.136], [8.384, 6.333, 11.724], [6.718, 4.893, 7.432], [4.509, 2.993, 8.145], [5.875, 2.947, 9.02], [7.6, 8.615, 7.53], [1.866, 0.49, 11.882], [5.662, 5.936, 11.297], [8.716, 9.555, 9.519], [5.556, 5.339, 5.095], [1.045, 4.351, 5.756], [6.105, 9.755, 9.712], [8.348, 3.036, 8.096], [1.243, 9.675, 5.369], [7.563, 4.737, 9.96], [1.698, 5.201, 11.913], [0.204, 8.68, 6.146], [4.746, 8.33, 11.536], [8.586, 9.9, 12.792], [4.644, 0.526, 11.679], [10.228, 7.574, 10.068], [4.457, 6.346, 7.215], [9.544, 0.522, 11.99], [4.273, 6.818, 11.096], [7.862, 9.688, 6.315], [9.864, 2.401, 6.059], [1.476, 4.571, 10.368], [4.021, 10.445, 8.255], [7.293, 3.114, 5.647], [2.915, 6.08, 5.122], [1.405, 3.064, 9.747], [3.371, 5.82, 8.277], [4.822, 3.277, 6.566], [7.117, 3.914, 8.676], [0.614, 10.13, 9.952], [1.555, 5.878, 6.011], [7.164, 6.118, 10.691], [3.652, 4.265, 8.695], [3.831, 10.454, 5.135], [1.917, 5.953, 7.593], [3.85, 1.557, 8.344], [6.113, 4.17, 6.094], [3.175, 0.732, 10.912], [7.116, 7.361, 9.679], [0.483, 6.297, 12.184], [7.04, 9.728, 12.102], [1.891, 1.73, 5.988], [5.171, 9.845, 7.273], [2.762, 2.236, 10.329], [8.015, 0.734, 6.804], [0.844, 2.901, 6.492], [9.784, 7.2, 11.612], [9.223, 9.119, 5.637], [2.683, 10.059, 7.419], [0.941, 3.118, 8.106], [10.228, 8.993, 9.27], [7.329, 8.847, 9.108], [2.395, 0.167, 5.933], [3.105, 6.117, 11.965], [8.464, 10.316, 14.276], [8.362, 2.306, 6.625], [3.486, 10.093, 9.757], [4.749, 7.971, 5.216], [0.517, 7.113, 5.754], [4.431, 6.442, 5.6], [9.465, 8.532, 12.453], [0.293, 8.938, 7.753], [0.239, 2.194, 10.493], [5.069, 9.499, 5.674], [2.706, 2.088, 17.831], [6.415, 1.768, 19.555], [9.113, 0.273, 18.606], [3.897, 8.917, 21.835], [5.015, 7.168, 22.124], [6.38, 0.166, 23.596], [2.529, 7.142, 19.911], [3.896, 5.422, 21.836], [5.012, 0.167, 22.121], [0.145, 5.344, 17.95], [5.33, 5.682, 17.928], [7.678, 8.911, 23.225], [3.897, 1.92, 21.834], [10.511, 7.079, 19.95], [9.148, 5.414, 21.836], [6.424, 1.912, 21.638], [8.822, 0.161, 23.646], [10.546, 1.712, 17.929], [9.301, 6.948, 18.156], [2.43, 8.916, 23.228], [1.454, 5.335, 19.545], [3.573, 3.669, 23.648], [2.44, 8.561, 17.775], [5.572, 3.694, 19.791], [8.822, 3.66, 23.645], [5.012, 3.67, 22.122], [8.827, 7.163, 23.652], [7.675, 1.911, 23.222], [3.784, 0.144, 17.792], [10.159, 8.95, 18.17], [4.292, 3.739, 16.031], [2.427, 1.918, 23.224], [3.838, 7.19, 18.426], [1.131, 3.668, 23.598], [9.149, 8.911, 21.835], [1.271, 8.857, 19.483], [9.346, 3.55, 15.978], [10.266, 7.163, 22.127], [10.262, 3.663, 22.122], [1.178, 8.906, 21.644], [7.677, 5.412, 23.225], [2.435, 0.087, 19.396], [6.506, 9.083, 19.414], [3.579, 7.17, 23.654], [1.463, 1.926, 19.481], [9.032, 7.078, 16.26], [3.476, 0.11, 15.926], [5.192, 0.152, 19.968], [6.426, 8.909, 21.64], [6.385, 7.163, 23.598], [4.038, 3.668, 17.946], [5.212, 1.754, 17.939], [6.381, 3.666, 23.596], [2.427, 5.418, 23.228], [10.536, 0.171, 20.059], [1.174, 1.911, 21.64], [7.647, 7.378, 19.246], [9.48, 3.562, 17.919], [6.425, 5.413, 21.64], [5.041, 8.881, 17.945], [1.175, 5.412, 21.642], [2.624, 3.667, 19.735], [10.526, 3.597, 19.894], [3.573, 0.169, 23.646], [9.147, 1.91, 21.832], [7.548, 9.83, 17.74], [1.136, 7.162, 23.603], [1.131, 0.168, 23.597], [8.019, 2.16, 18.383], [6.519, 5.614, 19.503], [5.232, 7.235, 20.004], [10.263, 0.162, 22.122], [6.692, 8.537, 15.675], [1.68, 4.086, 13.008], [6.833, 1.503, 15.881], [8.096, 5.013, 18.418], [9.477, 3.252, 13.349], [4.226, 3.205, 13.517], [1.643, 2.049, 15.512], [7.765, 0.167, 20.073], [2.8, 5.468, 17.899], [1.175, 5.628, 15.577], [7.007, 5.142, 15.848], [0.62, 9.158, 15.667]]}, "run_times": ["melt and quench of 2 cells with the learned potential PET-MAD, 64 runs (156 atoms): 2,021 to 5,232 s each on 4 vCPUs (AMD EPYC, Intel Xeon).", "r²SCAN relaxation, 121 runs (156 atoms): 140 to 1,164 s each on 16 vCPUs (AMD EPYC, Intel Xeon).", "HSE06 single point, 4 runs (156 atoms): 389 to 1,005 s each on 16 vCPUs (AMD EPYC, Intel Xeon)."]}